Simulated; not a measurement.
{"material": "amorphous Si₅₄Y₂₉Ca₁₇ oxide", "family": "silicate glasses and oxynitrides", "design": {"base": "Si", "second": "Ca", "second_percent": 17, "third": "Y", "third_percent": 29, "fourth": null, "fourth_percent": 0, "nitrogen": 0}, "nominal_atomic_percent": {"Ca": 6.33, "O": 62.76, "Si": 20.11, "Y": 10.8}, "method": "One cell of this glass, which learned potentials quenched from the melt and DFT then relaxed. One cell's values scatter about the glass's. Springs kept the hot anions from pairing. So fast a quench leaves more disorder than a real glass has, and the composition may really crystallise or unmix. VASP then calculated the cells in r²SCAN+rVV10 at one k-point, without spin. A cell counts as relaxed if no force is over 0.15 eV/Å. A learned potential proposes how the ions follow a strain or a field, and directions in which it slides are pinned. That can leave one cell's modulus a fifth too high. The moduli are Voigt's averages, an upper bound. Neighbours are counted within 1.32 times the cation's usual distance to its three nearest anions, and their means are over the cations. The mean bond length averages each kind of bond's median. The formation energy is from the elements' crystals and molecules, whose runs had their own cutoff and k-meshes, with no correction. The electrons' responses are plain r²SCAN's. The spectrum is of independent electrons on a finer mesh, with the empty bands raised by HSE06's shift. Tauc's line is fitted where α is 30,000 to 200,000 per cm, and no gap is given where it ends well below the cells' lowest transitions. The index is at 633 nm, from ε∞ in a finite field, with that spectrum's dispersion.", "check_against_measurements": {"summary": "Against measurements on dense films and bulk glasses of oxides and oxynitrides, this method's mean error, and its root-mean-square error in a change, were: density 1% low and 5% (45 cases); Young's modulus 18% low and 21% (29 cases); index 1% high and 3% (34 cases); dielectric constant κ 3% low and 37% (76 cases); Tauc gap 13% low and 23% (31 cases, and 1 with no value). Over amorphous materials of all sorts, they were 1% high and 2% for 50 bond lengths, and 1% high and 13% for 53 coordination numbers. No formation energy or thermal conductivity was compared.", "properties": {"density": {"bar": "met", "least_change_taken_as_resolved": "12%"}, "Young's modulus": {"bar": "missed, with an error in a change of 21% (23% among films), against a bar of 11% and 64% for predicting no change", "least_change_taken_as_resolved": "26%"}, "refractive index": {"bar": "missed, with an error in a change of 4.1% among films, against a bar of 3.5% and 19% for predicting no change", "least_change_taken_as_resolved": "7%"}, "dielectric constant κ": {"bar": "missed, with an error in a change of 37% (45% among films), against a bar of 15% and 90% for predicting no change", "least_change_taken_as_resolved": "57%"}, "Tauc gap": {"bar": "missed, with an error in a change of 23%, against a bar of 9% and 39% for predicting no change", "least_change_taken_as_resolved": "26%"}, "mean bond length": {"bar": "missed, with an error in a change of 2.7% among films, against a bar of 2% and 22% for predicting no change", "least_change_taken_as_resolved": "4%"}, "mean coordination number": {"bar": "missed, with an error in a change of 13% (15% among films), against a bar of 10% and 69% for predicting no change", "least_change_taken_as_resolved": "17%"}}}, "atoms_in_the_cell": {"Ca": 6, "O": 61, "Si": 20, "Y": 10}, "density_g_per_cm3": 3.294, "youngs_modulus_gpa": 77.279, "mean_coordination": 5.083, "mean_bond_length_angstrom": 2.036, "formation_energy_ev_per_atom": -3.308, "static_dielectric_constant": 8.491, "refractive_index": 1.67, "tauc_gap_ev": 6.466, "bulk_modulus_gpa": 57.883, "shear_modulus_gpa": 30.246, "electronic_dielectric_constant": 2.742, "hse06_gap_between_levels_at_gamma_ev": 5.885, "failures": [], "structure_from_the_learned_potential": {"cubic_cell_side_angstrom": 11.077, "positions_angstrom": {"Ca": [[3.035, 1.269, 10.768], [5.233, 9.174, 9.343], [8.355, 9.162, 0.004], [4.915, 10.461, 4.814], [8.194, 7.253, 3.34], [2.635, 7.972, 7.018]], "O": [[5.981, 5.523, 10.619], [8.932, 0.229, 3.287], [8.276, 8.773, 7.074], [8.969, 8.937, 2.072], [0.372, 7.583, 7.94], [7.091, 11.055, 1.2], [7.51, 2.545, 9.814], [0.085, 2.348, 1.548], [0.164, 9.955, 3.222], [1.152, 8.481, 5.296], [7.923, 2.369, 6.091], [6.247, 8.153, 0.254], [4.466, 2.122, 4.207], [5.671, 6.412, 2.15], [11.042, 9.978, 8.673], [2.186, 3.97, 5.82], [9.398, 4.453, 10.701], [3.404, 7.072, 0.569], [2.741, 1.194, 6.135], [7.975, 6.335, 1.172], [3.482, 4.265, 8.351], [2.686, 2.495, 2.142], [9.141, 0.054, 7.001], [9.941, 5.83, 3.22], [8.675, 6.267, 7.283], [0.057, 2.548, 6.7], [4.916, 5.382, 4.489], [4.815, 8.082, 4.428], [2.215, 8.286, 2.835], [1.441, 8.265, 10.268], [0.925, 0.532, 10.82], [9.887, 7.868, 9.954], [7.041, 10.62, 8.607], [1.831, 5.606, 10.079], [2.443, 10.516, 4.261], [5.048, 10.17, 2.548], [3.961, 9.997, 7.02], [2.603, 0.433, 8.678], [9.553, 0.349, 0.802], [3.599, 7.367, 9.067], [4.294, 6.547, 6.633], [9.608, 3.451, 4.14], [4.934, 3.925, 2.319], [1.709, 2.87, 9.691], [10.9, 5.049, 5.645], [8.101, 2.368, 1.858], [6.728, 10.754, 5.988], [9.273, 8.973, 4.626], [7.256, 4.853, 3.55], [0.845, 4.696, 7.996], [10.109, 2.051, 10.031], [0.901, 4.169, 3.235], [0.416, 0.051, 5.939], [9.122, 3.877, 8.231], [4.897, 1.51, 1.532], [0.986, 1.666, 4.013], [4.727, 1.553, 7.511], [6.807, 6.873, 5.68], [6.099, 4.129, 7.127], [4.7, 10.652, 10.99], [6.437, 7.453, 8.295]], "Si": [[1.468, 9.179, 3.871], [7.713, 10.335, 7.153], [2.585, 7.081, 10.314], [6.483, 6.584, 0.605], [9.631, 9.747, 3.264], [0.159, 8.506, 9.305], [8.936, 3.237, 9.714], [0.766, 3.99, 6.506], [2.058, 4.301, 9.097], [7.505, 7.352, 7.136], [1.655, 0.607, 5.075], [8.345, 0.826, 1.817], [10.768, 1.322, 0.308], [5.14, 6.807, 5.326], [3.557, 0.427, 7.402], [5.728, 5.068, 3.101], [1.185, 2.668, 2.726], [10.662, 4.69, 4.066], [5.441, 11.059, 1.273], [4.277, 2.487, 2.67]], "Y": [[4.194, 8.178, 2.166], [8.007, 4.434, 6.007], [0.516, 1.054, 8.506], [6.837, 1.868, 7.895], [4.164, 3.371, 6.15], [10.103, 5.819, 8.926], [5.164, 5.648, 8.633], [10.498, 9.179, 6.486], [9.64, 1.464, 5.276], [8.805, 4.392, 1.819]]}}, "structure_relaxed_by_dft": {"cubic_cell_side_angstrom": 11.038, "positions_angstrom": {"Ca": [[2.992, 1.182, 10.757], [5.249, 9.07, 9.399], [8.343, 9.255, 10.899], [4.999, 10.433, 4.921], [8.143, 7.277, 3.263], [2.643, 7.94, 6.977]], "O": [[5.999, 5.514, 10.547], [8.873, 0.263, 3.252], [8.269, 8.763, 6.997], [8.942, 8.947, 1.996], [0.391, 7.501, 7.871], [7.05, 0.011, 1.149], [7.455, 2.406, 9.741], [0.058, 2.385, 1.539], [0.168, 9.985, 3.182], [1.177, 8.459, 5.212], [7.845, 2.379, 5.867], [6.297, 8.133, 0.258], [4.456, 2.137, 4.19], [5.684, 6.414, 2.125], [10.989, 9.875, 8.622], [2.139, 3.974, 5.786], [9.304, 4.396, 10.614], [3.457, 7.052, 0.562], [2.705, 1.232, 6.145], [7.99, 6.269, 1.167], [3.451, 4.232, 8.31], [2.658, 2.496, 2.141], [9.13, 0.151, 7.153], [9.877, 5.872, 3.29], [8.643, 6.231, 7.163], [0.039, 2.507, 6.681], [4.892, 5.375, 4.429], [4.757, 8.088, 4.42], [2.238, 8.364, 2.716], [1.427, 8.189, 10.233], [0.897, 0.483, 10.806], [9.831, 7.765, 9.872], [7.276, 10.256, 8.966], [1.856, 5.555, 10.084], [2.455, 10.534, 4.234], [5.16, 10.183, 2.687], [3.917, 9.974, 6.979], [2.555, 0.394, 8.667], [9.494, 0.399, 0.785], [3.593, 7.319, 9.021], [4.272, 6.49, 6.588], [9.622, 3.442, 4.086], [4.909, 3.92, 2.262], [1.721, 2.82, 9.722], [10.819, 5.021, 5.675], [8.014, 2.409, 1.855], [6.64, 10.866, 6.458], [9.227, 9.001, 4.572], [7.234, 4.814, 3.514], [0.81, 4.619, 8.023], [10.087, 2.047, 9.97], [0.91, 4.224, 3.207], [0.408, 0.031, 5.914], [8.995, 3.785, 8.142], [4.847, 1.495, 1.506], [0.957, 1.703, 4.014], [4.687, 1.568, 7.536], [6.774, 6.885, 5.599], [6.083, 4.107, 7.04], [4.584, 10.434, 0.087], [6.413, 7.41, 8.214]], "Si": [[1.493, 9.203, 3.801], [7.776, 10.295, 7.435], [2.597, 7.033, 10.29], [6.51, 6.561, 0.587], [9.597, 9.752, 3.194], [0.157, 8.403, 9.251], [8.851, 3.16, 9.643], [0.738, 3.955, 6.514], [2.049, 4.246, 9.111], [7.487, 7.34, 7.058], [1.644, 0.636, 5.064], [8.281, 0.869, 1.788], [10.731, 1.34, 0.298], [5.105, 6.789, 5.278], [3.523, 0.439, 7.404], [5.71, 5.054, 3.05], [1.161, 2.703, 2.721], [10.642, 4.718, 4.074], [5.421, 11.006, 1.336], [4.252, 2.488, 2.647]], "Y": [[4.231, 8.232, 2.114], [7.959, 4.449, 5.805], [0.448, 0.985, 8.45], [6.827, 1.96, 7.718], [4.107, 3.37, 6.129], [9.997, 5.748, 8.843], [5.147, 5.601, 8.578], [10.487, 9.099, 6.418], [9.608, 1.453, 5.245], [8.845, 4.369, 1.802]]}}, "run_times": ["melt and quench on the learned potential PET-MAD-S 1.6 (with VASP's single points, to correct its pressure), 6 runs (97 to 102 atoms): 4,463 to 6,439 s each on 4 vCPUs (AMD EPYC, Intel Xeon).", "r²SCAN+rVV10 relaxation in VASP, 6 runs (97 to 102 atoms): 356 to 1,534 s each on 16 vCPUs (AMD EPYC, Intel Xeon).", "r²SCAN response to a field in VASP, 4 runs (97 to 102 atoms): 1,957 to 4,310 s each on 16 vCPUs (AMD EPYC).", "r²SCAN response to a field in VASP (again, by damped steps, as the Born charges had missed their sum rule) (97 atoms): 3,034 s on 16 vCPUs (AMD EPYC).", "r²SCAN+rVV10 force constants in VASP, 4 runs (97 to 102 atoms): 486 to 1,407 s each on 16 vCPUs (AMD EPYC, Intel Xeon).", "r²SCAN+rVV10 elastic constants in VASP, 6 runs (97 to 102 atoms): 770 to 2,936 s each on 16 vCPUs (AMD EPYC, Intel Xeon).", "HSE06 levels in VASP, 4 runs (97 to 102 atoms): 208 to 287 s each on 16 vCPUs (AMD EPYC).", "r²SCAN optical spectrum in VASP, 4 runs (97 to 102 atoms): 745 to 921 s each on 16 vCPUs (AMD EPYC)."]}